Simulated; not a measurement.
{"material": "amorphous Ti₈₂La₁₈ oxide", "family": "amorphous high-κ oxides", "design": {"base": "Ti", "second": "La", "second_percent": 18, "third": null, "third_percent": 0, "fourth": null, "fourth_percent": 0, "nitrogen": 0}, "nominal_atomic_percent": {"La": 6.19, "O": 65.64, "Ti": 28.18}, "method": "One cell of this glass, which learned potentials quenched from the melt and DFT then relaxed. One cell's values scatter about the glass's. Springs kept the hot anions from pairing. So fast a quench leaves more disorder than a real glass has, and the composition may really crystallise or unmix. VASP then calculated the cells in r²SCAN+rVV10 at one k-point, without spin. A learned potential proposes how the ions follow a strain or a field, and directions in which it slides are pinned. That can leave one cell's modulus a fifth too high. The moduli are Voigt's averages, an upper bound. Neighbours are counted within 1.32 times the cation's usual distance to its three nearest anions, and their means are over the cations. The mean bond length averages each kind of bond's median. The formation energy is from the elements' crystals and molecules, with no correction. The electrons' responses are plain r²SCAN's. The spectrum is of independent electrons on a finer mesh, with the empty bands raised by HSE06's shift. Tauc's line is fitted where α is 30,000 to 200,000 per cm, and no gap is given where it ends well below the cells' lowest transitions. The index is at 633 nm, from ε∞ in a finite field, with that spectrum's dispersion.", "check_against_measurements": {"summary": "Against measurements on dense films and bulk glasses of oxides and oxynitrides, this method's mean error, and its root-mean-square error in a change, were: density 1% low and 5% (45 cases); Young's modulus 18% low and 21% (29 cases); index 1% high and 3% (34 cases); dielectric constant κ 3% low and 37% (76 cases); Tauc gap 13% low and 23% (31 cases, and 1 with no value). Over amorphous materials of all sorts, they were 1% high and 2% for 50 bond lengths, and 1% high and 13% for 53 coordination numbers. No formation energy or thermal conductivity was compared.", "properties": {"density": {"bar": "met", "least_change_taken_as_resolved": "12%"}, "Young's modulus": {"bar": "missed, with an error in a change of 21% (23% among films), against a bar of 11% and 64% for predicting no change", "least_change_taken_as_resolved": "26%"}, "refractive index": {"bar": "missed, with an error in a change of 4.1% among films, against a bar of 3.5% and 19% for predicting no change", "least_change_taken_as_resolved": "7%"}, "dielectric constant κ": {"bar": "missed, with an error in a change of 37% (45% among films), against a bar of 15% and 90% for predicting no change", "least_change_taken_as_resolved": "57%"}, "Tauc gap": {"bar": "missed, with an error in a change of 23%, against a bar of 9% and 39% for predicting no change", "least_change_taken_as_resolved": "26%"}, "mean bond length": {"bar": "missed, with an error in a change of 2.7% among films, against a bar of 2% and 22% for predicting no change", "least_change_taken_as_resolved": "4%"}, "mean coordination number": {"bar": "missed, with an error in a change of 13% (15% among films), against a bar of 10% and 69% for predicting no change", "least_change_taken_as_resolved": "17%"}}}, "atoms_in_the_cell": {"La": 6, "O": 65, "Ti": 28}, "density_g_per_cm3": 4.478, "youngs_modulus_gpa": 120.112, "mean_coordination": 6.059, "mean_bond_length_angstrom": 2.086, "formation_energy_ev_per_atom": -3.421, "static_dielectric_constant": 31.688, "refractive_index": 2.32, "tauc_gap_ev": 4.221, "bulk_modulus_gpa": 113.807, "shear_modulus_gpa": 45.356, "electronic_dielectric_constant": 5.089, "hse06_gap_between_levels_at_gamma_ev": 4.192, "failures": [], "structure_from_the_learned_potential": {"cubic_cell_side_angstrom": 10.598, "positions_angstrom": {"La": [[10.374, 10.29, 6.071], [9.62, 10.59, 9.928], [6.254, 1.741, 6.802], [2.019, 3.014, 4.714], [7.284, 6.198, 0.948], [2.73, 1.758, 8.453]], "O": [[8.457, 2.982, 3.124], [3.188, 5.079, 7.966], [2.594, 10.22, 9.729], [4.951, 5.779, 9.707], [8.297, 3.424, 6.588], [1.909, 7.115, 7.133], [9.49, 5.252, 0.722], [0.958, 2.202, 9.877], [8.845, 9.648, 3.84], [1.922, 1.228, 6.201], [9.335, 2.182, 0.678], [1.809, 9.69, 7.221], [2.99, 7.332, 10.135], [7.634, 0.213, 0.942], [6.804, 7.698, 9.465], [6.255, 1.67, 2.956], [0.952, 7.238, 4.571], [5.644, 4.473, 1.235], [10.241, 2.403, 5.309], [10.331, 5.554, 6.47], [5.119, 9.661, 10.287], [9.114, 7.981, 0.425], [4.875, 7.453, 1.166], [5.919, 4.033, 7.881], [1.124, 5.449, 9.423], [7.36, 6.155, 6.983], [9.106, 6.407, 8.806], [4.885, 6.591, 6.023], [3.403, 8.636, 5.285], [4.704, 9.95, 2.463], [8.934, 7.991, 5.791], [10.319, 9.964, 1.667], [3.434, 6.834, 3.248], [3.71, 3.547, 9.982], [5.938, 6.153, 3.283], [1.23, 3.518, 7.215], [7.427, 0.519, 8.848], [1.371, 10.165, 4.292], [0.631, 8.311, 9.454], [7.125, 8.393, 2.142], [2.797, 5.117, 5.426], [5.989, 8.615, 4.599], [7.852, 0.309, 5.839], [9.54, 3.776, 8.79], [8.263, 5.453, 4.65], [0.845, 3.901, 1.545], [10.555, 4.726, 3.951], [7.277, 4.682, 9.755], [9.441, 7.05, 2.955], [0.945, 6.773, 1.292], [9.177, 9.136, 8.094], [6.696, 8.775, 6.961], [4.546, 10.469, 6.601], [3.144, 5.32, 1.224], [6.71, 2.448, 0.242], [2.334, 0.927, 1.904], [3.703, 1.092, 4.299], [5.211, 1.817, 8.929], [2.45, 9.001, 1.671], [3.939, 3.381, 3.091], [4.184, 8.246, 8.154], [3.956, 2.888, 6.482], [10.129, 1.176, 7.836], [4.502, 1.29, 0.795], [5.835, 4.272, 5.263]], "Ti": [[5.424, 8.363, 2.775], [6.232, 0.644, 10.108], [2.645, 6.937, 5.038], [3.16, 5.273, 9.86], [10.318, 6.92, 10.162], [7.699, 1.889, 1.665], [10.47, 3.38, 10.561], [4.941, 8.554, 6.476], [5.019, 7.734, 9.795], [9.055, 3.678, 4.593], [8.034, 7.808, 7.957], [3.577, 10.319, 0.668], [1.293, 5.42, 7.562], [2.767, 7.165, 1.44], [4.534, 1.556, 2.691], [5.604, 3.673, 9.796], [8.978, 8.684, 2.283], [6.455, 5.881, 5.094], [2.99, 10.538, 5.506], [7.967, 4.788, 8.08], [0.048, 5.364, 2.139], [4.421, 4.584, 6.649], [7.61, 9.289, 5.197], [1.328, 10.212, 2.496], [2.203, 8.559, 8.494], [9.852, 6.536, 5.0], [10.081, 2.839, 7.251], [4.526, 4.998, 2.483]]}}, "structure_relaxed_by_dft": {"cubic_cell_side_angstrom": 10.602, "positions_angstrom": {"La": [[10.366, 10.307, 6.06], [9.594, 10.6, 9.929], [6.257, 1.756, 6.813], [2.017, 2.994, 4.733], [7.302, 6.206, 0.986], [2.759, 1.806, 8.472]], "O": [[8.45, 2.96, 3.126], [3.185, 5.043, 7.978], [2.634, 10.204, 9.691], [4.958, 5.78, 9.699], [8.312, 3.432, 6.597], [1.98, 7.065, 7.054], [9.516, 5.271, 0.701], [0.951, 2.223, 9.872], [8.908, 9.641, 3.866], [1.919, 1.206, 6.233], [9.297, 2.207, 0.656], [1.8, 9.621, 7.181], [3.002, 7.332, 10.128], [7.613, 0.203, 0.933], [6.815, 7.69, 9.463], [6.219, 1.664, 2.918], [0.948, 7.217, 4.546], [5.654, 4.489, 1.253], [10.236, 2.378, 5.315], [10.335, 5.589, 6.474], [5.135, 9.66, 10.299], [9.129, 8.001, 0.434], [4.877, 7.455, 1.166], [5.939, 4.044, 7.895], [1.122, 5.452, 9.421], [7.382, 6.151, 6.986], [9.113, 6.413, 8.816], [4.913, 6.595, 6.058], [3.422, 8.635, 5.264], [4.674, 9.927, 2.445], [8.938, 7.979, 5.787], [10.308, 10.002, 1.663], [3.451, 6.873, 3.244], [3.723, 3.566, 10.013], [5.93, 6.168, 3.306], [1.224, 3.532, 7.185], [7.424, 0.535, 8.838], [1.38, 10.174, 4.283], [0.649, 8.294, 9.436], [7.122, 8.398, 2.179], [2.854, 5.099, 5.395], [5.973, 8.648, 4.603], [7.824, 0.304, 5.824], [9.539, 3.792, 8.791], [8.263, 5.433, 4.65], [0.839, 3.907, 1.538], [10.55, 4.72, 3.949], [7.291, 4.69, 9.79], [9.425, 7.043, 2.94], [0.966, 6.768, 1.3], [9.183, 9.134, 8.09], [6.714, 8.758, 6.939], [4.558, 10.471, 6.593], [3.166, 5.332, 1.225], [6.68, 2.445, 0.251], [2.352, 0.941, 1.929], [3.696, 1.084, 4.305], [5.199, 1.82, 8.932], [2.409, 9.016, 1.617], [3.906, 3.379, 3.075], [4.204, 8.272, 8.166], [3.964, 2.88, 6.489], [10.129, 1.17, 7.843], [4.486, 1.281, 0.784], [5.839, 4.263, 5.272]], "Ti": [[5.402, 8.345, 2.795], [6.223, 0.652, 10.1], [2.613, 6.947, 5.133], [3.153, 5.301, 9.868], [10.319, 6.918, 10.166], [7.68, 1.873, 1.664], [10.46, 3.393, 10.572], [4.949, 8.56, 6.479], [5.029, 7.721, 9.797], [9.066, 3.661, 4.589], [8.039, 7.804, 7.954], [3.611, 10.304, 0.684], [1.288, 5.423, 7.556], [2.789, 7.176, 1.489], [4.48, 1.577, 2.688], [5.605, 3.699, 9.82], [8.974, 8.703, 2.287], [6.467, 5.873, 5.111], [2.99, 10.528, 5.521], [7.954, 4.786, 8.097], [0.049, 5.38, 2.143], [4.412, 4.588, 6.641], [7.612, 9.288, 5.18], [1.319, 10.227, 2.488], [2.242, 8.639, 8.562], [9.845, 6.54, 4.987], [10.085, 2.833, 7.267], [4.527, 5.004, 2.501]]}}, "run_times": ["melt and quench on the learned potential PET-MAD-S 1.6, 6 runs (99 atoms): 5,981 to 8,918 s each on 4 vCPUs (AMD EPYC, Intel Xeon).", "r²SCAN+rVV10 relaxation in VASP, 6 runs (99 atoms): 430 to 1,816 s each on 16 vCPUs (AMD EPYC, Intel Xeon).", "r²SCAN response to a field in VASP, 4 runs (99 atoms): 1,876 to 2,862 s each on 16 vCPUs (AMD EPYC, Intel Xeon).", "r²SCAN+rVV10 force constants in VASP, 4 runs (99 atoms): 866 to 1,878 s each on 16 vCPUs (AMD EPYC, Intel Xeon).", "r²SCAN+rVV10 elastic constants in VASP, 6 runs (99 atoms): 1,166 to 3,799 s each on 16 vCPUs (AMD EPYC).", "HSE06 levels in VASP, 4 runs (99 atoms): 238 to 409 s each on 16 vCPUs (AMD EPYC, Intel Xeon).", "r²SCAN optical spectrum in VASP, 4 runs (99 atoms): 798 to 1,253 s each on 16 vCPUs (AMD EPYC, Intel Xeon)."]}